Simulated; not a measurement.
{"formula": "BaAg2Se2", "space_group": "P-3m1", "property": "effective masses", "method": {"name": "r²SCAN+rVV10 without spin–orbit coupling or phonons, as the bare bands' conductivity masses, averaged over each edge's carriers at 300 K", "program": "The DFT code and BoltzTraP2 26.3.1", "known_error": "In our tests against HSE06 with spin–orbit coupling, r²SCAN's mean masses were 8% off for the electrons of 12 semiconductors and 13% off for the holes of nine, which were mostly too light."}, "notes": ["A carrier's mass is the harmonic mean over directions.", "The distance to the next band is the least at one k-point, among the states within 0.1 eV of the edge.", "Spin–orbit coupling splits a degenerate valence top, and can make the holes' density-of-states mass lighter.", "The remaining notes are on the crystal's structure and ground state.", "r²SCAN+rVV10 puts Cu's and Ag's filled d levels too high, so such a compound's gap is typically 0.6 to 1.1 eV too narrow, and can close."], "caution": "The crystal's structure or ground state is in some doubt; see the notes after the results.", "structure": {"cell": {"a": 4.512, "c": 7.425}, "sites": [["Ag", "2d", "1/3", "2/3", 0.3744], ["Ba", "1a", 0, 0, 0], ["Se", "2d", "1/3", "2/3", 0.7434]], "relaxed_in": "r²SCAN+rVV10", "starting_structure": "a calculated one from the Alexandria database"}, "values": {"electron_mass_mₑ": 0.16, "electron_masses_by_direction_mₑ": {"in the ab plane": 0.15, "along c": 0.19}, "electron_density_of_states_mass_mₑ": 0.16, "effective_density_of_conduction_states_at_300_K_per_cm3": 1.5e+18, "conduction_bottom_at": "Γ", "distance_to_the_next_conduction_band_eV": 1.4, "hole_mass_mₑ": 0.64, "hole_masses_by_direction_mₑ": {"in the ab plane": 0.53, "along c": 1.0}, "hole_density_of_states_mass_mₑ": 1.2, "effective_density_of_valence_states_at_300_K_per_cm3": 3.3e+19, "valence_top_at": "Γ", "distance_to_the_next_valence_band_eV": 0.0}, "ground_state": {"method": "r²SCAN+rVV10", "program": "dft", "energy_above_hull_meV_per_atom": 18, "magnetic_order": "none"}, "notes_on_the_results": {"notes": ["Two bands meet at the valence top, to within 5 meV.", "The remaining notes are on the crystal's structure and ground state.", "The crystal lies 18 meV per atom above another structure of this formula, one built by analogy with a form of BaAg₂Te₂, in space group Pnma."]}, "run_times": {"this_property": ["r²SCAN+rVV10 single point with band energies, 4 runs (5 atoms, 75 k-points): from 5 s (bands at 1 k-point) to 13 s (bands at 215 k-points) on 4 vCPUs (AMD EPYC), summing to 38 s.", "r²SCAN+rVV10 single point with band energies, 3 runs (5 atoms, 75 k-points): from 6 s (bands at 250 k-points) to 7 s (bands at 320 k-points) on 16 vCPUs (AMD EPYC), summing to 20 s.", "BoltzTraP2, band interpolation and Boltzmann transport (5 atoms, 4 bands, 663 irreducible k-points): 30 s on 4 vCPUs (AMD EPYC).", "Together these used 9.9 vCPU-minutes."]}}